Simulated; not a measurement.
{"formula": "ZnP2O6", "space_group": "C2/c", "property": "electric field gradients and quadrupole couplings", "method": {"name": "r²SCAN", "program": "dft", "known_error": "In our tests on 74 crystals, 83 quadrupole couplings of various elements lay typically 10% from the measured ones, and within 25% four times in five, though small ones can be far off."}, "notes": ["The gradients are for atoms at rest. Vzz is the tensor's principal value of largest size. A coupling is the size of eQVzz/h, for the isotope's tabulated quadrupole moment Q (Stone, IAEA, INDC(NDS)-0833, 2021). A site's number counts its element's sites in the structure's order.", "The remaining notes are on the crystal's structure and ground state.", "The gap in r²SCAN is typically 20 to 30% too narrow, by our tests."], "caution": "The crystal's structure or ground state is in some doubt; see the notes after the results.", "values": {"sites": {"Zn": {"Vzz_1e21_V_per_m2": -2.47, "asymmetry": 0.02, "Vzz_axis": "at 64° to its shortest bond (to O)", "isotope": "67Zn", "quadrupole_coupling_size_MHz": 7.29, "highest_NQR_line_MHz": 2.19}, "P": {"Vzz_1e21_V_per_m2": -7.43, "asymmetry": 0.3}, "O1": {"Vzz_1e21_V_per_m2": 9.92, "asymmetry": 0.18, "isotope": "17O", "quadrupole_coupling_size_MHz": 6.14, "highest_NQR_line_MHz": 1.83}, "O2": {"Vzz_1e21_V_per_m2": 9.24, "asymmetry": 0.5, "isotope": "17O", "quadrupole_coupling_size_MHz": 5.72, "highest_NQR_line_MHz": 1.64}, "O3": {"Vzz_1e21_V_per_m2": 14.4, "asymmetry": 0.31, "isotope": "17O", "quadrupole_coupling_size_MHz": 8.88, "highest_NQR_line_MHz": 2.62}}}, "structure": {"cell": {"a": 9.752, "b": 8.875, "c": 4.982, "beta": 108.44}, "sites": [["Zn", "4e", 0, 0.1171, 0.25], ["P", "8f", 0.2132, 0.4102, 0.2411], ["O", "8f", 0.1496, 0.2571, 0.1912], ["O", "8f", 0.125, 0.0733, 0.6577], ["O", "8f", 0.148, 0.494, 0.4585]], "relaxed_in": "r²SCAN", "starting_structure": "a calculated one from the Alexandria database"}, "ground_state": {"method": "r²SCAN", "program": "dft", "energy_above_hull_meV_per_atom": 0, "magnetic_order": "none"}, "notes_on_the_results": {"notes": ["The remaining notes are on the crystal's structure and ground state.", "The crystal's relaxation moved far from the starting structure."]}, "run_times": {"this_property": ["r²SCAN single point with electric field gradients (18 atoms, 196 k-points): 8 s on 16 vCPUs (AMD EPYC)."]}}